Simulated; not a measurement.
{"formula": "Ag5OF4", "space_group": "I4/m", "property": "Bader charges", "method": {"name": "r²SCAN, with Bader's analysis of the density", "program": "our DFT code", "known_error": "In our tests on over 100 crystals, our DFT code's and VASP's mean charges of an element differed by 0.01 e in the median, and by about 0.3 e at most, in perchlorates, where our DFT code's match a calculation with all the electrons."}, "notes": ["A Bader charge is not an oxidation state: in a salt it's usually smaller, and in an alloy it also counts how the atoms share the space.", "Our own script averages the atoms' charges, and gives any maximum of the density on a bond between two like atoms of a non-metal or metalloid to those atoms.", "Electrons between the atoms, as in an electride, count as an atom's unless the density has a maximum there.", "The remaining notes are on the crystal's structure and ground state.", "Without a U, r²SCAN can turn an insulating oxide or halide with moments into a metal.", "r²SCAN can give a metal moments that are too large, or that the real one lacks, and can choose the wrong order."], "caution": "The crystal's structure or ground state is in some doubt; see the notes after the results.", "values": {"mean_charges_e": {"Ag": 0.79, "O": -0.97, "F": -0.74}, "mean_basin_volumes_Å3": {"Ag": 16.8, "O": 10.7, "F": 11.7}}, "structure": {"cell": {"a": 7.67, "c": 4.811}, "sites": [["Ag", "2a", 0, 0, 0], ["Ag", "8h", 0.2267, 0.3978, 0], ["O", "2b", 0, 0, 0.5], ["F", "8h", 0.0575, 0.6881, 0]], "relaxed_in": "r²SCAN", "starting_structure": "a calculated one from the Alexandria database"}, "ground_state": {"method": "r²SCAN", "program": "our DFT code", "energy_above_hull_meV_per_atom": 41, "magnetic_order": "ferromagnetic", "kind_of_order_is_decided_in_this_method": false}, "notes_on_the_results": {"notes": ["The remaining notes are on the crystal's structure and ground state.", "The magnetic order is undecided, since the lowest states are too close to rank with confidence."]}, "run_times": {"this_property": ["Our DFT code, r²SCAN single point with Bader charges (10 atoms, 640 k-points, spin-polarised): 21 s on 16 vCPUs (AMD EPYC)."]}}